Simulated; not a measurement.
{"material": "ErH₂ on InAlAs₂(001)", "family": "metallic compounds on III–V and II–VI semiconductors", "design": {"semiconductor": "InAlAs2", "face": "(001)", "contact": "ErH2"}, "name": "ErH₂ on InAlAs₂(001)", "semiconductor": "InAlAs2", "semiconductor_face": "(001)", "contact": "ErH2", "contact_structure": "relaxed from COD 9009012", "contact_space_group": "Fm-3m", "spin": "none, so any magnetic order is left out", "terminating_element": null, "segregated_element": null, "method": "Periodic cells of alternating semiconductor and contact, each with two interfaces and its own orientation of the contact, which takes the strain. The learned potential PET-MAD chose each cell's endings and arrangement. Our DFT code then relaxed all but the semiconductor's middle in r²SCAN (PAW, 480 eV). A barrier joins r²SCAN's Fermi level to the bulk's HSE06 band edges through the electrostatic potential in that middle, with spin–orbit coupling in the valence edge. It and the interface energy are means of the cell's two interfaces. The interface energy is against the bulk semiconductor and the strained contact, whose strain energy is the learned potential's, at the chemical potentials given, which are in the middle of any range that is left free, and against the pure element for any added atoms. That with no reservoir has each cell at the potentials that favour it least, of those that the two crystals allow with the difference between the two mixed elements held as given. A relaxation has settled once its forces are under 0.12 eV/Å and the next step promises under 0.03 eV, or once they are under 0.35 eV/Å and two steps have gained under 0.03 eV.", "check_against_measurements": {"summary": "This method failed its comparison with measurements on such contacts. Against 47 published barriers of cleanly laid contacts on III–V crystals, nearly all pure metals and two on an antimony-covered face, it was 0.30 eV off (root mean square), and 0.19 eV too low on average. The difference between two contacts on one crystal was 0.22 eV off, which is worse than the 0.17 eV of predicting none, though the difference between two semiconductors under one metal did beat that. These compounds, the ordered alloys and interface energies are unchecked. So these values are this method's, and aren't known to be a real contact's.", "properties": {}}, "known_limit": "Where our DFT code holds a lanthanide's 4f shell in the core, it uses pslibrary's PAW files with an added f projector. That projector was set by agreement with VASP, so a repeat in VASP isn't wholly independent.", "notes": ["arsenic's chemical potential is against its layers as r²SCAN relaxed them, which lie much further apart than in grey arsenic", "the 4f electrons of Er are held in the core, as for a trivalent atom", "every interface is clean and at 0 K; the search lets the outer 3 to 4 Å of each crystal mix, which for a reactive metal can take up most or all of the contact, as that may be only 11 Å thick", "the search is short and can miss the lowest arrangement, and the barriers have no image lowering or band bending", "the k-mesh is shifted to leave out the zone's centre, so states at a band's very edge aren't sampled; a negative barrier means that the Fermi level lies in the band, and its size is rough", "VASP supplied the band edges' small steps from the k-mesh to the true extrema, and the spin–orbit shift", "the learned potential was given Y in place of Er", "the two mixed elements' chemical potentials differ as the energies of formation of InAs and AlAs do, or as nearly as the contact allows", "InAlAs₂ is an ordered crystal, which stands for the alloy with equal parts"], "caution": "Some of these results are doubtful; see the notes after them.", "electron_barrier_eV": 0.47, "hole_barrier_eV": 0.89, "hse06_band_gap_eV": 1.36, "interface_energy_J_per_m2": -0.54, "interface_energy_with_no_reservoir_J_per_m2": 0.56, "values_are": "means over the cells", "cells_without_a_result": 0, "barrier_standard_error_eV": 0.27, "barrier_standard_error_is": "from the difference between a cell's two interfaces", "chemical_potentials_against_the_elements_eV": {"In": -0.37, "Al": -0.85, "As": -0.37, "Er": -1.21, "H": -0.61}, "cells": [{"contact_face": "(100)", "contact_strains_percent": [3.1, 3.1], "area_angstrom2": 69.1, "formula": "H50Al16As38Er31In16", "electron_barrier_eV": 0.47, "hole_barrier_eV": 0.89, "interface_energy_J_per_m2": -0.54, "rough_electron_barriers_at_the_semiconductors_upper_and_lower_faces_from_the_field_in_its_middle_eV": [0.74, 0.21], "k_mesh": [4, 4, 1], "largest_force_eV_per_angstrom": 0.071, "relaxation_settled": true, "thickest_mixed_layer_angstrom": 1.9, "contact_atoms": 81, "contact_atoms_over_3.6_angstrom_from_the_semiconductors": 47, "structure_from_the_learned_potential": {"lattice_angstrom": [[8.311, 0.0, 0.0], [0.0, 8.311, 0.0], [-0.416, 0.808, 40.16]], "species": ["Er", "Er", "Er", "Er", "Er", "H", "H", "H", "H", "H", "H", "H", "H", "H", "H", "Er", "Er", "Er", "Er", "Er", "As", "As", "As", "As", "As", "Er", "In", "In", "In", "In", "As", "As", "As", "As", "Al", "Al", "Al", "Al", "As", "As", "As", "As", "In", "In", "In", "In", "As", "As", "As", "As", "Al", "Al", "Al", "Al", "As", "As", "As", "As", "In", "In", "In", "In", "As", "As", "As", "As", "Al", "Al", "Al", "Al", "As", "As", "As", "As", "In", "In", "In", "In", "As", "As", "As", "As", "Al", "Al", "Al", "Al", "As", "As", "As", "As", "As", "Er", "Er", "Er", "Er", "Er", "H", "H", "H", "H", "H", "H", "H", "H", "H", "H", "Er", "Er", "Er", "Er", "Er", "H", "H", "H", "H", "H", "H", "H", "H", "H", "H", "Er", "Er", "Er", "Er", "Er", "H", "H", "H", "H", "H", "H", "H", "H", "H", "H", "Er", "Er", "Er", "Er", "Er", "H", "H", "H", "H", "H", "H", "H", "H", "H", "H"], "cartesian_positions_angstrom": [[6.666, 7.485, -16.337], [1.663, 0.852, -16.337], [5.008, 2.509, -16.297], [3.32, 5.829, -16.296], [8.321, 4.169, -16.131], [5.016, 6.608, -15.085], [3.308, 1.739, -15.085], [5.911, 0.829, -15.08], [2.416, 7.512, -15.079], [6.606, 3.311, -15.052], [1.714, 5.041, -15.052], [7.448, 5.911, -15.031], [0.874, 2.425, -15.032], [4.162, 4.17, -15.03], [8.319, 0.017, -14.998], [4.165, 0.014, -13.967], [5.789, 4.973, -13.541], [2.54, 3.364, -13.54], [0.768, 6.724, -13.519], [7.561, 1.614, -13.518], [8.32, 4.17, -12.804], [5.02, 2.348, -12.526], [3.308, 5.992, -12.528], [6.515, 7.489, -12.252], [1.812, 0.85, -12.253], [4.165, 8.318, -10.753], [6.44, 5.779, -10.173], [1.883, 2.558, -10.172], [2.214, 5.358, -10.188], [6.105, 2.982, -10.182], [4.073, 2.034, -8.61], [4.247, 6.295, -8.608], [0.189, 6.206, -8.666], [8.132, 2.115, -8.672], [0.003, 0.006, -7.356], [0.004, 4.159, -7.258], [4.16, 8.32, -7.162], [4.159, 4.165, -7.242], [6.28, -0.009, -5.915], [6.238, 4.159, -5.912], [2.039, 0.011, -5.916], [2.081, 4.153, -5.911], [6.233, 6.233, -4.298], [6.233, 2.078, -4.298], [2.078, 6.233, -4.298], [2.078, 2.078, -4.298], [0.0, 6.233, -2.695], [0.0, 2.078, -2.695], [4.156, 6.233, -2.695], [4.156, 2.078, -2.695], [0.0, 0.0, -1.348], [0.0, 4.156, -1.348], [4.156, 8.311, -1.348], [4.156, 4.156, -1.348], [6.233, 0.0, 0.0], [6.233, 4.156, 0.0], [2.078, 0.0, 0.0], [2.078, 4.156, 0.0], [6.233, 6.233, 1.603], [6.233, 2.078, 1.603], [2.078, 6.233, 1.603], [2.078, 2.078, 1.603], [0.0, 6.233, 3.206], [0.0, 2.078, 3.206], [4.156, 6.233, 3.206], [4.156, 2.078, 3.206], [0.0, 0.0, 4.554], [0.0, 4.156, 4.554], [4.156, 8.311, 4.554], [4.156, 4.156, 4.554], [6.233, -0.006, 5.926], [6.233, 4.151, 5.847], [2.077, -0.006, 5.901], [2.078, 4.147, 5.935], [6.352, 2.127, 7.491], [6.109, 6.174, 7.492], [1.876, 6.242, 7.541], [2.275, 2.054, 7.547], [0.148, 1.705, 9.052], [4.0, 6.589, 9.052], [8.105, 5.878, 9.188], [4.364, 2.413, 9.192], [7.588, 8.019, 10.375], [4.886, 0.266, 10.379], [4.05, 4.624, 10.468], [0.103, 3.667, 10.471], [2.078, 4.146, 11.942], [5.418, 5.724, 12.3], [7.056, 2.568, 12.314], [0.446, 7.489, 12.467], [3.716, 0.806, 12.468], [6.236, 8.302, 13.315], [2.915, 6.602, 13.362], [1.247, 1.693, 13.368], [4.572, 3.297, 13.452], [7.9, 5.0, 13.454], [1.276, 5.788, 14.83], [3.695, 4.943, 14.836], [2.889, 2.513, 14.832], [0.463, 3.354, 14.838], [2.078, -0.006, 14.844], [5.43, 1.676, 14.85], [7.035, 6.62, 14.849], [4.574, 7.428, 14.853], [7.9, 0.874, 14.853], [6.236, 4.152, 14.88], [0.41, 7.487, 16.001], [3.751, 0.805, 16.003], [7.079, 2.494, 16.045], [5.391, 5.799, 16.047], [2.081, 4.146, 16.107], [6.234, 4.147, 17.385], [2.923, 2.462, 17.373], [7.901, 0.818, 17.368], [4.57, 7.479, 17.369], [1.238, 5.835, 17.371], [2.078, 8.305, 17.36], [7.059, 6.647, 17.363], [3.746, 4.982, 17.392], [0.413, 3.316, 17.39], [5.41, 1.653, 17.364], [2.911, 6.645, 18.671], [7.897, 4.984, 18.67], [4.578, 3.307, 18.675], [1.254, 1.646, 18.672], [6.238, 8.301, 18.665], [3.746, 4.98, 19.97], [0.42, 3.323, 19.967], [5.41, 1.652, 19.963], [2.08, 8.301, 19.963], [7.067, 6.639, 19.965], [7.899, 0.824, 19.964], [4.575, 7.47, 19.963], [1.245, 5.814, 19.968], [6.242, 4.15, 19.969], [2.913, 2.488, 19.967], [0.416, 7.458, 21.26], [5.416, 5.799, 21.264], [2.075, 4.154, 21.263], [7.076, 2.495, 21.259], [3.746, 0.82, 21.257], [1.237, 5.804, 22.576], [6.255, 4.154, 22.576], [2.911, 2.499, 22.54], [7.902, 0.824, 22.548], [4.582, 7.459, 22.54], [5.416, 1.671, 22.538], [2.075, 8.29, 22.539], [7.081, 6.613, 22.574], [3.745, 4.981, 22.568], [0.409, 3.348, 22.575]]}, "structure_relaxed_in_r2scan": {"lattice_angstrom": [[8.311, 0.0, 0.0], [0.0, 8.311, 0.0], [-0.42, 0.811, 39.771]], "species": ["Er", "Er", "Er", "Er", "Er", "H", "H", "H", "H", "H", "H", "H", "H", "H", "H", "Er", "Er", "Er", "Er", "Er", "As", "As", "As", "As", "As", "Er", "In", "In", "In", "In", "As", "As", "As", "As", "Al", "Al", "Al", "Al", "As", "As", "As", "As", "In", "In", "In", "In", "As", "As", "As", "As", "Al", "Al", "Al", "Al", "As", "As", "As", "As", "In", "In", "In", "In", "As", "As", "As", "As", "Al", "Al", "Al", "Al", "As", "As", "As", "As", "In", "In", "In", "In", "As", "As", "As", "As", "Al", "Al", "Al", "Al", "As", "As", "As", "As", "As", "Er", "Er", "Er", "Er", "Er", "H", "H", "H", "H", "H", "H", "H", "H", "H", "H", "Er", "Er", "Er", "Er", "Er", "H", "H", "H", "H", "H", "H", "H", "H", "H", "H", "Er", "Er", "Er", "Er", "Er", "H", "H", "H", "H", "H", "H", "H", "H", "H", "H", "Er", "Er", "Er", "Er", "Er", "H", "H", "H", "H", "H", "H", "H", "H", "H", "H"], "cartesian_positions_angstrom": [[6.656, 7.472, -16.213], [1.669, 0.862, -16.215], [5.016, 2.509, -16.173], [3.31, 5.822, -16.173], [8.321, 4.167, -16.027], [5.026, 6.582, -14.99], [3.302, 1.747, -14.99], [5.934, 0.831, -14.99], [2.392, 7.501, -14.992], [6.634, 3.303, -14.961], [1.69, 5.035, -14.96], [7.46, 5.886, -14.948], [0.864, 2.446, -14.95], [4.166, 4.167, -14.942], [8.318, 0.01, -14.913], [4.163, 0.009, -13.957], [5.809, 4.972, -13.545], [2.519, 3.359, -13.55], [0.78, 6.688, -13.54], [7.547, 1.643, -13.54], [8.32, 4.165, -12.71], [5.005, 2.365, -12.554], [3.321, 5.964, -12.553], [6.527, 7.502, -12.29], [1.8, 0.829, -12.295], [4.163, 8.32, -10.832], [6.422, 5.792, -10.195], [1.898, 2.534, -10.197], [2.208, 5.318, -10.222], [6.11, 3.007, -10.219], [4.097, 2.004, -8.642], [4.221, 6.317, -8.643], [0.187, 6.22, -8.686], [8.133, 2.098, -8.689], [0.002, 0.004, -7.36], [0.003, 4.158, -7.291], [4.157, 8.315, -7.174], [4.158, 4.16, -7.275], [6.275, -0.011, -5.913], [6.235, 4.159, -5.922], [2.039, 0.012, -5.913], [2.081, 4.153, -5.922], [6.233, 6.233, -4.298], [6.233, 2.078, -4.298], [2.078, 6.233, -4.298], [2.078, 2.078, -4.298], [0.0, 6.233, -2.695], [0.0, 2.078, -2.695], [4.156, 6.233, -2.695], [4.156, 2.078, -2.695], [0.0, 0.0, -1.348], [0.0, 4.156, -1.348], [4.156, 8.311, -1.348], [4.156, 4.156, -1.348], [6.233, 0.0, 0.0], [6.233, 4.156, 0.0], [2.078, 0.0, 0.0], [2.078, 4.156, 0.0], [6.233, 6.233, 1.603], [6.233, 2.078, 1.603], [2.078, 6.233, 1.603], [2.078, 2.078, 1.603], [0.0, 6.233, 3.206], [0.0, 2.078, 3.206], [4.156, 6.233, 3.206], [4.156, 2.078, 3.206], [0.0, 0.0, 4.554], [0.0, 4.156, 4.554], [4.156, 8.311, 4.554], [4.156, 4.156, 4.554], [6.234, -0.003, 5.952], [6.234, 4.154, 5.869], [2.078, -0.002, 5.929], [2.078, 4.153, 5.959], [6.342, 2.135, 7.532], [6.126, 6.171, 7.534], [1.896, 6.247, 7.587], [2.258, 2.058, 7.587], [0.13, 1.731, 9.109], [4.024, 6.57, 9.108], [8.126, 5.9, 9.241], [4.341, 2.403, 9.238], [7.58, 8.042, 10.454], [4.884, 0.26, 10.45], [4.057, 4.621, 10.563], [0.099, 3.679, 10.565], [2.078, 4.149, 12.041], [5.396, 5.718, 12.434], [7.073, 2.577, 12.436], [0.443, 7.494, 12.55], [3.712, 0.801, 12.543], [6.231, 8.304, 13.402], [2.901, 6.618, 13.481], [1.258, 1.68, 13.482], [4.572, 3.286, 13.559], [7.894, 5.009, 13.562], [1.278, 5.785, 14.875], [3.689, 4.938, 14.882], [2.882, 2.512, 14.879], [0.47, 3.355, 14.88], [2.08, -0.009, 14.884], [5.431, 1.662, 14.884], [7.03, 6.639, 14.879], [4.574, 7.431, 14.885], [7.893, 0.865, 14.884], [6.231, 4.147, 14.919], [0.403, 7.494, 16.012], [3.751, 0.802, 16.024], [7.079, 2.503, 16.054], [5.391, 5.792, 16.054], [2.077, 4.153, 16.145], [6.232, 4.144, 17.346], [2.922, 2.461, 17.338], [7.895, 0.818, 17.322], [4.572, 7.478, 17.332], [1.241, 5.838, 17.332], [2.078, 8.308, 17.324], [7.054, 6.651, 17.32], [3.745, 4.984, 17.35], [0.415, 3.309, 17.352], [5.411, 1.644, 17.326], [2.91, 6.646, 18.62], [7.894, 4.984, 18.595], [4.576, 3.31, 18.618], [1.25, 1.65, 18.62], [6.234, 8.302, 18.617], [3.747, 4.98, 19.855], [0.41, 3.329, 19.856], [5.397, 1.651, 19.851], [2.086, 8.303, 19.848], [7.069, 6.63, 19.851], [7.898, 0.82, 19.843], [4.569, 7.477, 19.85], [1.234, 5.813, 19.856], [6.245, 4.149, 19.853], [2.918, 2.475, 19.857], [0.418, 7.465, 21.084], [5.408, 5.806, 21.088], [2.075, 4.15, 21.085], [7.066, 2.491, 21.081], [3.742, 0.822, 21.136], [1.226, 5.802, 22.374], [6.257, 4.154, 22.374], [2.902, 2.517, 22.343], [7.897, 0.824, 22.367], [4.585, 7.438, 22.346], [5.433, 1.671, 22.343], [2.05, 8.284, 22.344], [7.08, 6.608, 22.375], [3.744, 4.976, 22.377], [0.404, 3.348, 22.374]]}}], "notes_on_the_results": {"notes": ["in cell 1 the two interfaces together are rich in the semiconductor's anions, as the search could choose among a face's endings and add atoms; a real contact with fewer to draw on could have another barrier", "in its cell the two crystals have mixed, so the interface isn't abrupt: the barrier there is that of the mixed layer found, and not of the contact's own crystal and face, and the interface energy includes the heat of that reaction, as far as this thin cell and short search let it go", "the search could add or remove atoms at the chemical potentials given, as if from a reservoir, and the interface energy includes what that gained; had the two crystals been their only source, with pure elements left over or the alloy's proportions shifted, the same cells would give 0.56 J/m², or less if those elements reacted in turn", "along (001) this ordered alloy is a stack of pure planes, and the search tried only three of each face's four endings, so which parent compound's layer meets the contact, and a surplus of up to a plane, may come from that limit or from only a slight preference"]}, "run_times": ["structure search with the learned potential PET-MAD, 2 runs (113 to 151 atoms): 638 to 1,130 s each on 16 vCPUs (AMD EPYC).", "r²SCAN relaxation in our DFT code (151 atoms): 190 s on 16 vCPUs (Intel Xeon).", "r²SCAN single point in our DFT code (151 atoms): 1,573 s on 16 vCPUs (Intel Xeon)."]}